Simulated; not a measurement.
{"formula": "Li3Pa2TiSe6", "space_group": "C2/m", "property": "relaxed structure and formation energy", "method": {"name": "r²SCAN", "program": "dft", "known_error": "On compounds of Pa to Cm in our tests, with or without rVV10, it missed over 50 measured formation enthalpies by 0.07 to 0.08 eV per atom and 147 volumes by 2.2% on average. Its competing phases and elements may have used any of our builds. Put on one zero, their energies agreed within 0.13 meV per atom in nine of ten, but about one magnetic run in fifty ended in another state."}, "notes": ["A learned potential took the relaxation's first steps, and DFT finished it. No distortion of lower symmetry was looked for, except any that an order of spins or orbitals brings, so the crystal may be unstable against one.", "The values with spin–orbit coupling rest on a further run, with no atom moved and the spins started along c. All the others leave it out. With Pa to Cm we haven't tested the coupling's effect on the formation energy against measurement, and it can differ much between functionals and between programs.", "The hull is built from a list of measured and predicted phases of these elements, in the same method. Most of those were relaxed by a learned potential and then loosely by DFT, which in a few left the potential's cell as it was.", "In our tests the cohesive energies of 22 transition metals missed by 0.4 eV per atom on average, and a compound carries its elements' errors in proportion.", "In our tests the cohesive energies of Th to Cm missed by up to 1 eV per atom.", "The states at the Fermi level are averaged over about 0.1 eV.", "A label such as Li1 counts that element's sites, in the structure's order.", "Our list of phases has no other structure of this formula, so none was compared.", "Few compounds of Pa have been made, so a missing competing phase is likelier than usual.", "A partly filled 5f shell has several states in r²SCAN, and a calculation can end in one that is up to 0.1 eV per atom above the lowest, with another gap and another ranking of the magnetic orders.", "The moments on protactinium are the spins alone, without the orbital moment, which opposes the spin and is usually as large or larger. The real moments on protactinium, and their order, may be quite different, or they may vanish.", "Protactinium has no stable isotope, so this crystal is radioactive.", "r²SCAN puts the filled 5f levels of protactinium too high and the empty ones too low, which can close a gap.", "Without a U, r²SCAN can turn an insulating sulfide or selenide with moments into a metal, as r²SCAN did GaV₄S₈ in our tests, though most such metals had no gap in HSE06 either.", "r²SCAN can give a metal moments that are too large, or that the real one lacks, and can choose the wrong order."], "values": {"formation_energy_eV_per_atom": -1.487, "energy_above_hull_meV_per_atom": 18, "cohesive_energy_eV_per_atom": 4.6, "band_gap_eV": 0.0, "states_at_fermi_level_per_eV_per_atom": 0.34, "unenhanced_sommerfeld_coefficient_mJ_per_K2_per_mol_of_atoms": 0.79, "density_g_per_cm3": 6.25, "volume_Å3_per_atom": 22.23, "magnetic_order": "antiferromagnetic", "kind_of_order_is_decided_in_this_method": true, "net_moment_μB_per_formula_unit": 0.0, "formation_energy_with_spin_orbit_eV_per_atom": -1.487, "band_gap_with_spin_orbit_eV": 0.0, "states_at_fermi_level_with_spin_orbit_per_eV_per_atom": 0.35, "dimensions_of_bonding": 3, "is_polar": false, "nearest_neighbours_Å": {"Li–Se": 2.69, "Ti–Se": 2.73, "Pa–Se": 2.81}, "neighbours": {"Li1": "6 Se (2 at 2.76 and 4 at 2.90 Å) [LiSe₆ octahedron, angles 85 to 95°]", "Li2": "6 Se at 2.69 to 2.92 Å [LiSe₆ octahedron, angles 86 to 93°]", "Pa": "6 Se at 2.81 to 2.93 Å [PaSe₆ octahedron, angles 85 to 94°]", "Ti": "6 Se (4 at 2.73 and 2 at 2.75 Å) [TiSe₆ octahedron, angles 85 to 95°]", "Se1": "3 Li (1 at 2.76 and 2 at 2.78 Å) and 3 Pa (2 at 2.91 and 1 at 2.93 Å)", "Se2": "3 Li (2 at 2.72 and 1 at 2.92 Å), 1 Ti at 2.75 Å and 2 Pa at 2.86 Å", "Se3": "3 Li (1 at 2.69 and 2 at 2.90 Å), 2 Ti at 2.73 Å and 1 Pa at 2.81 Å"}, "shortest_distances_of_other_pairs_Å": {"Pa–Ti": 3.83, "Li–Li": 3.9, "Pa–Pa": 3.92, "Ti–Ti": 3.92, "Li–Pa": 3.96, "Li–Ti": 4.0}, "lowest_mixture_of_other_formulas": [{"formula": "Li2PaSe3", "space_group": "Fddd", "share_of_atoms": 0.5, "formation_energy_eV_per_atom": -1.561, "structure_is_by_analogy": true}, {"formula": "Pa2Se3", "space_group": "Pnma", "share_of_atoms": 0.208, "formation_energy_eV_per_atom": -1.596, "structure_is_by_analogy": true}, {"formula": "TiSe", "space_group": "P-6m2", "share_of_atoms": 0.167, "formation_energy_eV_per_atom": -1.281, "structure_is_by_analogy": true}, {"formula": "Li2Se", "space_group": "Fm-3m", "share_of_atoms": 0.125, "formation_energy_eV_per_atom": -1.429, "structure_is_from": "the Materials Project"}], "energy_above_that_mixture_meV_per_atom": 18}, "structure": {"cell": {"a": 17.445, "b": 3.916, "c": 8.094, "beta": 105.22}, "sites": [["Li", "2a", 0, 0, 0], ["Li", "4i", 0.3357, 0, 0.6694], ["Pa", "4i", 0.3381, 0, 0.181], ["Ti", "2c", 0, 0, 0.5], ["Se", "4i", 0.1641, 0, 0.086], ["Se", "4i", 0.1625, 0, 0.5627], ["Se", "4i", 0.4951, 0, 0.7324]], "relaxed_in": "r²SCAN", "before_relaxation": {"source": "a calculated one from the Alexandria database", "space_group": "C2/m", "cell": {"a": 17.377, "b": 3.924, "c": 8.057, "beta": 106.24}, "sites": [["Li", "2a", 0, 0, 0], ["Li", "4i", 0.3339, 0, 0.6706], ["Pa", "4i", 0.3368, 0, 0.177], ["Ti", "2c", 0, 0, 0.5], ["Se", "4i", 0.1621, 0, 0.089], ["Se", "4i", 0.1623, 0, 0.5644], ["Se", "4i", 0.4949, 0, 0.731]]}}, "notes_on_the_results": {"notes": ["Through its 6 Se, Li1 shares edges with 6 Li, 4 Pa and 2 Ti, and corners with 2 Pa and 4 Ti. Through its 6 Se, Li2 shares edges with 6 Li, 4 Pa and 2 Ti, and corners with 5 Pa and 1 Ti. Through its 6 Se, Pa shares edges with 6 Li, 4 Pa and 2 Ti, and corners with 6 Li. Through its 6 Se, Ti shares edges with 6 Li, 4 Pa and 2 Ti, and corners with 6 Li.", "The formation energy is relative to bcc Li, tetragonal Pa, ω-Ti (lower in r²SCAN than its usual form) and trigonal Se."]}, "run_times": {"relaxation_and_ground_state": ["The learned potential PET-MAD, first guess at the structure, which DFT may not use (12 atoms): 9 s on 4 vCPUs (AMD EPYC).", "r²SCAN single point (12 atoms, 36 k-points, spin-polarised): 25 s on 4 vCPUs (Intel Xeon).", "r²SCAN single point, 19 runs: from 8 s (12 atoms, 200 k-points, light settings) to 1.9 min (24 atoms, 96 k-points, spin-polarised, light settings) on 16 vCPUs, summing to 14 min.", "r²SCAN relaxation (12 atoms, 160 k-points, spin-polarised, 6 steps): 48 s on 16 vCPUs (Intel Xeon).", "r²SCAN single point with band energies (24 atoms, 225 k-points, bands at 131 k-points, spin-polarised): 4.2 min on 16 vCPUs (Intel Xeon).", "r²SCAN single point with density of states (24 atoms, 48 k-points, 384-point k-mesh for the density of states, spin-polarised): 52 s on 16 vCPUs (AMD EPYC).", "r²SCAN+SOC single point with density of states (24 atoms, 48 k-points, 384-point k-mesh for the density of states): 5.4 min on 16 vCPUs (Intel Xeon).", "Together these used 6.7 vCPU-hours."]}}